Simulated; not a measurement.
{"subject": "InGaZnO₄ with B on 11.1% of the In sites (1.4×10²¹ cm⁻³)", "series": ["Dopants on 11.1% of the In sites of InGaZnO₄ (1.4×10²¹ cm⁻³)", "B on In in InGaZnO₄"], "host": {"name": "InGaZnO₄", "space_group": "R3m", "conventional_vectors_ang": {"a": [-1.655, 2.867, 0.0], "b": [3.311, 0.0, 0.0], "c": [0.0, 0.0, -25.765]}, "about": "Its lattice was relaxed beforehand in our DFT code, with r²SCAN. It's a crystal with its Ga and Zn in separate layers. Real IGZO has those mixed, and in transistors is mostly amorphous.", "conduction_edge_at": "Γ", "valence_edge_at": "0.33 of the way from Γ to Z"}, "cell": {"about": "One neutral dopant in a periodic cell with the undoped lattice, so the dopants form an ordered array, all of them substitutional, with no pairs, clusters or compensating defects. It doesn't show whether so much can be dissolved, or how much of it would be active in a real sample. In particular, one neutral dopant can't form a negative DX centre by taking another's electron.", "formula": "Zn9In8Ga9O36B", "nearest_dopants_apart_ang": 9.9, "vectors_ang": [[-4.966, 8.601, 0.0], [9.932, 0.0, 0.0], [4.966, -0.956, -8.588]]}, "structure": {"method": "r²SCAN in VASP 6.6.1 (our patched build), on a k-mesh of 3×3×3, through Γ, with our own optimiser. PBEsol first relaxed 6 starts with no symmetry in a cell of 63 atoms: the dopant on its site, with its neighbours moved out or in, with a bond broken in either of two ways, and shaken. r²SCAN then relaxed the lowest few there, each with the symmetry that it nearly had, and the best once more with no symmetry and a bond stretched. A form with less symmetry is taken only if it's lower by about 0.03 eV. In r²SCAN, a dopant whose valence differs from the replaced atom's began with a moment, and unless one is given lost it, or was lower without it. A hybrid's own relaxation, which wasn't run, might trap a carrier that this leaves free.", "site": "In site, beside 6 O", "point_group": "m", "dopant's_move_ang": 1.0, "bonds_ang": ["O 1.420", "O 1.421", "O 1.421", "O 3.003", "O 3.003", "O 3.008"], "the_replaced_atom's_bonds_ang": ["O 2.185", "O 2.185", "O 2.185", "O 2.191", "O 2.191", "O 2.191"], "atoms_near_the_dopant_ang": ["B 0.000 0.000 0.000", "O 0.000 -1.418 0.073", "O 1.228 0.710 0.081", "O -1.228 0.710 0.081", "O 0.000 -0.013 2.657", "Zn 0.000 -1.899 2.084", "Zn 1.637 0.952 2.108", "Zn -1.637 0.952 2.108", "O 1.823 -1.056 -2.139", "O -1.823 -1.056 -2.139", "O 0.000 2.091 -2.162", "In 3.260 -0.045 -1.013", "In -3.260 -0.045 -1.013", "In -1.597 2.845 -1.054", "In 1.597 2.845 -1.054", "In 1.671 -2.812 -1.031", "In -1.671 -2.812 -1.031", "O 0.000 3.816 0.043", "O 3.313 -1.920 0.085", "O -3.314 -1.920 0.085", "O 0.000 -0.008 -4.091", "O -1.634 -2.862 2.565", "O 1.634 -2.862 2.565", "O -1.630 2.867 2.565", "O 1.630 2.867 2.565", "O -3.289 0.001 2.583", "O 3.289 0.001 2.583"], "other_forms": [{"energy_over_it_eV": 0.17, "site": "In site, beside 6 O", "point_group": "1", "keeps_the_site's_symmetry": false, "dopant's_move_ang": 1.12, "bonds_ang": ["O 1.390", "O 1.391", "O 1.426", "O 3.145", "O 3.161", "O 3.199"]}, {"energy_over_it_eV": 0.29, "site": "In site, beside 6 O", "point_group": "m", "dopant's_move_ang": 1.1, "bonds_ang": ["O 1.393", "O 1.393", "O 1.429", "O 3.078", "O 3.078", "O 3.230"]}], "notes": ["This cell's shape keeps only a mirror of the crystal's symmetry.", "Another site or form lies close, and the other methods might prefer it."]}, "lattice_strain": {"method": "r²SCAN in VASP 6.6.1 (our patched build): the doped cell's stress, less the undoped cell's and corrected for the plane waves' cutoff and the forces left on its atoms, over the host's stiffness. This is the strain that would free the cell, to first order, averaged over the dopant's orientations. It includes the free carriers' own effect. The bands below are at the undoped lattice, and the gap's further change is the undoped host's under this strain, in r²SCAN.", "known_error": "Against measured lattices, for 17 dopants in Si, Ge, diamond, GaAs, GaSb and two oxides, the median error in the strain over the dopants' density was 0.25 Å³, or 9%, with every sign right, which passed our check. In those oxides, Nb's in SrTiO₃ was 1% too large, and Sn's in In₂O₃ 37% too small. It has no layered host.", "mean_linear_strain_percent": -0.201, "by_axis_percent": {"across c": -0.536, "along c": 0.47}, "linear_strain_over_the_dopants'_density_ang3": -1.47, "gap's_further_change_eV": 0.006}, "bands": {"method": "Each method is a self-consistent run in VASP 6.6.1 (our patched build) on the structure above, with a Gaussian smearing of 0.08 eV and no spin–orbit coupling. Our own script unfolds its orbitals by projecting them on the host's Bloch states. A doped cell's band edge is where most of the weight of the host's edge state has gone, so the dopant's own states may lie in the gap beyond it. Where the dopant splits degenerate states, an edge or valley is the mean of those that fold onto one k-point of the cell. Changes are from the same cell with no dopant, and an edge's own shift is against the mean potential at the cores of the host's atoms beyond the dopant's neighbours. A share on an atom is that of the weight within all the atoms' spheres. Carriers count as free where over half of their orbital (or 35%, if that gives a whole number of them) lies on the host's few states nearest the edge, or nearly all on its nearest dozen, and the edge itself holds some. Two filled orbitals that share one such state evenly count as one. The plane waves reach 430 eV, with the PAW files B_GW, Ga_d_GW, In_d_GW, O_GW and Zn_GW. The array folds host states near the conduction edge onto each other, and the dopant's self-consistent potential mixes them. The scattering potential is the root-mean-square matrix element between those that first become nearly level, about 1.51 eV from the edge and 0.73 Å⁻¹ apart, times the cell's volume. Where a second band is nearly level at the same wavevector, the mean includes the element with it too, which may be zero by symmetry. In the Born approximation the rate of scattering between them goes as its square. It isn't a mobility, and says nothing of scattering between other states. It's left out where the dopant mixes them strongly with further levels.", "known_error": "For 11 isovalent dopants in tetrahedral hosts and In₂O₃, HSE06's change of gap, with the lattice free, always had the measured sign, and a median error of 0.02 eV, or 18% (15 to 34% in the meta-GGAs). It missed our check on the differences between one host's dopants. In our tests on F in ZnO and Al in Si, a cutoff of 620 eV with finer grids moved the meta-GGAs' change of gap, Fermi level and mass by at most 1%. For Al in 54 atoms of Si, a finer k-mesh moved HSE06's by 3%, 1% and under 1%. The array's shape matters. For 147 dopants in two shapes of cell, scaled to one concentration, r²SCAN's change of gap differed by a median of 0.012 eV (28% of it), and for one in ten by over 0.04 eV, or more than its own size. ", "HSE06, a screened hybrid": {"k_mesh": "2×2×2, shifted off Γ", "spin": "It was run without spin.", "outcome": "It gives no free carriers.", "undoped_gap_eV": 2.995, "gap_change_eV": -0.052, "conduction_edge": {"shift_eV": -0.017, "weight_kept_percent": 94, "on_the_dopant_percent": 0.7}, "valence_edge": {"shift_eV": 0.035, "weight_kept_percent": 92, "on_the_dopant_percent": 0.0}, "gap_between_the_cell's_filled_and_empty_bands_at_the_k_points_run_eV": 2.942, "conduction_band_at_the_level_that_one_electron_for_each_dopant_would_reach": {"slope_over_the_undoped_band's": 0.95, "with_only_the_seven_nearest_put_down_to_the_array": 0.95, "with_the_array's_own_slowing": 0.92, "weight_kept_percent": 88, "on_the_dopant_percent": 0.7, "mostly_in_its_shell": "s", "on_the_replaced_atom_when_undoped_percent": 2.9}, "scattering_potential_for_electrons_eV_ang3": 89.0}, "r²SCAN, a meta-GGA": {"k_mesh": "5×5×5, through Γ", "spin": "It was run without spin.", "outcome": "It gives no free carriers.", "undoped_gap_eV": 1.749, "gap_change_eV": -0.049, "conduction_edge": {"shift_eV": -0.016, "weight_kept_percent": 94, "on_the_dopant_percent": 0.7}, "valence_edge": {"shift_eV": 0.033, "weight_kept_percent": 96, "on_the_dopant_percent": 0.0}, "gap_between_the_cell's_filled_and_empty_bands_at_the_k_points_run_eV": 1.698, "conduction_band_at_the_level_that_one_electron_for_each_dopant_would_reach": {"slope_over_the_undoped_band's": 0.95, "with_only_the_seven_nearest_put_down_to_the_array": 0.95, "with_the_array's_own_slowing": 0.93, "weight_kept_percent": 89, "on_the_dopant_percent": 0.7, "mostly_in_its_shell": "s", "on_the_replaced_atom_when_undoped_percent": 3.0}, "scattering_potential_for_electrons_eV_ang3": 82.0}, "TASK, a meta-GGA made for band gaps": {"k_mesh": "5×5×5, through Γ", "spin": "It was run without spin.", "outcome": "It gives no free carriers.", "undoped_gap_eV": 2.672, "gap_change_eV": -0.05, "conduction_edge": {"shift_eV": -0.011, "weight_kept_percent": 94, "on_the_dopant_percent": 0.7}, "valence_edge": {"shift_eV": 0.039, "weight_kept_percent": 97, "on_the_dopant_percent": 0.0}, "gap_between_the_cell's_filled_and_empty_bands_at_the_k_points_run_eV": 2.621, "conduction_band_at_the_level_that_one_electron_for_each_dopant_would_reach": {"slope_over_the_undoped_band's": 0.95, "with_only_the_seven_nearest_put_down_to_the_array": 0.95, "with_the_array's_own_slowing": 0.93, "weight_kept_percent": 89, "on_the_dopant_percent": 0.6, "mostly_in_its_shell": "s", "on_the_replaced_atom_when_undoped_percent": 2.8}, "scattering_potential_for_electrons_eV_ang3": 85.0}, "LAK, a meta-GGA made for gaps and bonding": {"k_mesh": "5×5×5, through Γ", "spin": "It was run without spin.", "outcome": "It gives no free carriers.", "undoped_gap_eV": 1.981, "gap_change_eV": -0.07, "conduction_edge": {"shift_eV": -0.039, "weight_kept_percent": 94, "on_the_dopant_percent": 0.7}, "valence_edge": {"shift_eV": 0.031, "weight_kept_percent": 96, "on_the_dopant_percent": 0.0}, "gap_between_the_cell's_filled_and_empty_bands_at_the_k_points_run_eV": 1.91, "conduction_band_at_the_level_that_one_electron_for_each_dopant_would_reach": {"slope_over_the_undoped_band's": 0.95, "with_only_the_seven_nearest_put_down_to_the_array": 0.95, "with_the_array's_own_slowing": 0.92, "weight_kept_percent": 89, "on_the_dopant_percent": 0.7, "mostly_in_its_shell": "s", "on_the_replaced_atom_when_undoped_percent": 2.9}, "scattering_potential_for_electrons_eV_ang3": 85.0}, "agreement": "The methods agree on the number of free carriers. At the undoped lattice the gap narrows in HSE06, r²SCAN, TASK and LAK."}, "run_times": ["PBEsol relaxation of a doped cell in VASP, 9 runs (63 atoms): 251 to 2,513 s each on 8 vCPUs (AMD EPYC, Intel Xeon).", "r²SCAN relaxation of a doped cell in VASP, 4 runs (63 atoms): 1,225 to 4,360 s each on 32 vCPUs (AMD EPYC).", "r²SCAN stress of the doped cell in VASP (63 atoms): 3,586 s on 32 vCPUs (AMD EPYC).", "r²SCAN stress of the undoped cell in VASP (63 atoms): 3,792 s on 32 vCPUs (AMD EPYC).", "r²SCAN bands of the doped cell in VASP (63 atoms): 2,000 s on 32 vCPUs (AMD EPYC).", "r²SCAN bands of the undoped cell in VASP (63 atoms): 2,263 s on 32 vCPUs (AMD EPYC).", "TASK bands of the doped cell in VASP (63 atoms): 2,783 s on 32 vCPUs (AMD EPYC).", "TASK bands of the undoped cell in VASP (63 atoms): 4,301 s on 32 vCPUs (AMD EPYC).", "LAK bands of the doped cell in VASP (63 atoms): 2,571 s on 32 vCPUs (AMD EPYC).", "LAK bands of the undoped cell in VASP (63 atoms): 1,437 s on 32 vCPUs (Intel Xeon).", "HSE06 bands of the doped cell in VASP (63 atoms): 9,531 s on 32 vCPUs (Intel Xeon).", "HSE06 bands of the undoped cell in VASP (63 atoms): 5,249 s on 32 vCPUs (AMD EPYC)."]}